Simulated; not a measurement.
{"formula": "Cu4O(AsO4)2", "space_group": "P-1", "property": "electronic permittivity and Born charges", "method": {"name": "HSE06 perturbation theory, with the ions held, on the structure from r²SCAN, in its magnetic order", "program": "dft", "known_error": "In our tests of HSE06 on 15 magnetic insulators, beside four in which it gave no value or didn't finish, the electronic permittivity was typically 6% from the measured one, and no crystal's mean error was much over 10%, except in two compounds of Eu, whose values were 20 and 51% too high."}, "notes": ["The indices and the reflectance, at normal incidence, hold well below the gap and above the vibrations, and the polarisability is by Clausius and Mossotti's relation. A single permittivity is a mean over directions, and the single index and the reflectance follow from the mean electronic permittivity. The principal indices are listed lowest first, and the birefringence is their spread.", "Tensors have x along a and y in the plane of a and b, and a Born tensor is that of the atom at its site's listed position, with a row for each direction of the field. An element's sites are numbered in the structure's order.", "The structure's stability wasn't tested in HSE06.", "The remaining notes are on the crystal's structure and ground state.", "r²SCAN can choose the wrong magnetic order, or give one to a crystal that really has none."], "caution": "Some of these results are doubtful; see the notes after them.", "structure": {"cell": {"a": 6.386, "b": 7.708, "c": 8.275, "alpha": 99.44, "beta": 112.18, "gamma": 97.86}, "sites": [["Cu", "2i", 0.0946, 0.3534, 0.2328], ["Cu", "2i", 0.1441, 0.8795, 0.5856], ["Cu", "2i", 0.3468, 0.8323, 0.0516], ["Cu", "2i", 0.3797, 0.614, 0.7565], ["As", "2i", 0.1307, 0.2354, 0.8506], ["As", "2i", 0.4993, 0.7109, 0.4144], ["O", "2i", 0.0057, 0.9282, 0.345], ["O", "2i", 0.0332, 0.7671, 0.0287], ["O", "2i", 0.1689, 0.4419, 0.8133], ["O", "2i", 0.1971, 0.7803, 0.792], ["O", "2i", 0.2286, 0.3072, 0.4696], ["O", "2i", 0.3422, 0.7217, 0.5401], ["O", "2i", 0.3753, 0.1816, 0.9874], ["O", "2i", 0.3764, 0.5089, 0.2523], ["O", "2i", 0.5014, 0.1196, 0.6903]], "relaxed_in": "r²SCAN", "starting_structure": "a measured one from the Crystallography Open Database"}, "values": {"electronic_permittivity": 3.65, "refractive_index": 1.91, "principal_refractive_indices": [1.831, 1.935, 1.962], "birefringence": 0.131, "reflectance_below_the_gap": 0.098, "electronic_polarisability_Å3_per_formula_unit": 20.3, "electronic_permittivity_tensor": [[3.79, -0.01, -0.06], [-0.01, 3.39, -0.12], [-0.06, -0.12, 3.77]], "born_charges_e": [{"site": "Cu1", "mean": 2.11, "tensor": [[2.31, 0.28, 0.27], [0.23, 1.67, -0.12], [0.35, 0.08, 2.33]]}, {"site": "Cu2", "mean": 2.31, "tensor": [[2.21, -0.2, 0.05], [-0.22, 2.44, -0.13], [-0.17, -0.21, 2.28]]}, {"site": "Cu3", "mean": 2.06, "tensor": [[2.41, 0.2, 0.05], [0.09, 1.31, -0.25], [0.12, -0.14, 2.46]]}, {"site": "Cu4", "mean": 2.16, "tensor": [[2.3, -0.12, -0.31], [-0.05, 2.07, -0.14], [-0.32, 0.04, 2.11]]}, {"site": "As1", "mean": 3.82, "tensor": [[3.86, -0.2, -0.2], [-0.05, 3.53, 0.18], [-0.27, 0.04, 4.06]]}, {"site": "As2", "mean": 3.59, "tensor": [[3.64, 0.02, -0.28], [-0.08, 3.48, 0.17], [-0.09, -0.49, 3.66]]}, {"site": "O1", "mean": -1.88, "tensor": [[-1.23, 0.25, -0.07], [0.37, -1.79, -0.61], [0.07, -0.45, -2.63]]}, {"site": "O2", "mean": -1.86, "tensor": [[-2.59, -0.23, 0.71], [-0.2, -1.02, -0.05], [0.6, -0.02, -1.97]]}, {"site": "O3", "mean": -1.75, "tensor": [[-1.54, -0.26, 0.1], [-0.2, -2.49, 0.21], [0.09, 0.28, -1.23]]}, {"site": "O4", "mean": -1.73, "tensor": [[-1.8, -0.05, 0.06], [0.01, -1.49, 0.4], [0.01, 0.23, -1.9]]}, {"site": "O5", "mean": -1.69, "tensor": [[-1.82, 0.11, -0.55], [0.01, -1.28, 0.23], [-0.64, 0.3, -1.96]]}, {"site": "O6", "mean": -1.81, "tensor": [[-2.26, 0.15, 0.79], [0.14, -1.34, 0.15], [0.74, 0.3, -1.81]]}, {"site": "O7", "mean": -1.84, "tensor": [[-2.3, 0.31, -0.56], [0.21, -1.43, 0.06], [-0.47, -0.02, -1.79]]}, {"site": "O8", "mean": -1.78, "tensor": [[-1.94, -0.06, -0.05], [-0.03, -1.89, -0.52], [-0.04, -0.58, -1.49]]}, {"site": "O9", "mean": -1.71, "tensor": [[-1.23, -0.2, -0.01], [-0.24, -1.77, 0.42], [0.01, 0.66, -2.12]]}]}, "ground_state": {"method": "r²SCAN", "program": "dft", "energy_above_hull_meV_per_atom": 14, "magnetic_order": "antiferromagnetic"}, "notes_on_the_results": {"notes": ["Where the gap without exact exchange is narrow or closed, as it is here, HSE06's electronic permittivity can be far off.", "The remaining notes are on the crystal's structure and ground state.", "Without a U, the gap in r²SCAN of a compound with moments on an open d shell can be several times too narrow."]}, "run_times": {"this_property": ["HSE06 single point (60 atoms, 12 k-points, spin-polarised): 2.5 min on 16 vCPUs (AMD EPYC).", "HSE06 DFPT permittivity and Born charges with their ground state (60 atoms, 12 k-points, further k-points of its own for the field's response, spin-polarised): 68 min on 32 vCPUs (Intel Xeon).", "Together these used 37 vCPU-hours."]}}